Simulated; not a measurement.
{"formula": "MnSe", "space_group": "P6_3/mmc", "property": "Bader charges", "method": {"name": "r²SCAN, with Bader's analysis of the density", "program": "our DFT code", "known_error": "In our tests on over 100 crystals, our DFT code's and VASP's mean charges of an element differed by 0.01 e in the median, and by about 0.3 e at most, in perchlorates, where our DFT code's match a calculation with all the electrons."}, "notes": ["A Bader charge is not an oxidation state: in a salt it's usually smaller, and in an alloy it also counts how the atoms share the space.", "Our own script averages the atoms' charges, and gives any maximum of the density on a bond between two like atoms of a non-metal or metalloid to those atoms.", "The remaining notes are on the crystal's structure and ground state.", "A real form can lie above another if it is made at high pressure or temperature. DFT can also misrank two forms, as r²SCAN puts rutile above anatase, and hcp Co above bcc.", "The competing phase MnSe in space group F-43m has its ions in tetrahedra, and isn't the usual form, which is rock salt.", "r²SCAN can choose the wrong magnetic order, or give one to a crystal that really has none."], "caution": "The crystal's structure or ground state is in some doubt; see the notes after the results.", "values": {"mean_charges_e": {"Mn": 1.16, "Se": -1.16}, "mean_basin_volumes_Å3": {"Mn": 12.1, "Se": 27.4}}, "structure": {"cell": {"a": 3.812, "c": 6.272}, "sites": [["Mn", "2a", 0, 0, 0], ["Se", "2c", "1/3", "2/3", 0.25]], "relaxed_in": "r²SCAN", "starting_structure": "a calculated one from the Materials Project"}, "ground_state": {"method": "r²SCAN", "program": "our DFT code", "energy_above_hull_meV_per_atom": 14, "magnetic_order": "antiferromagnetic"}, "notes_on_the_results": {"notes": ["The remaining notes are on the crystal's structure and ground state.", "The crystal lies 14 meV per atom above another structure of this formula, a measured one (COD 1010117) in space group F-43m.", "Without a U, the gap in r²SCAN of a compound with moments on an open d shell can be several times too narrow."]}, "run_times": {"this_property": ["Our DFT code, r²SCAN single point with Bader charges (4 atoms, 600 k-points, spin-polarised): 19 s on 4 vCPUs (AMD EPYC)."]}}